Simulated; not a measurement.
{"formula": "Y2AgZnAs2O2", "space_group": "P-4m2", "property": "electric field gradients and quadrupole couplings", "method": {"name": "r²SCAN", "program": "dft", "known_error": "In our tests on 74 crystals, 83 quadrupole couplings of various elements lay typically 10% from the measured ones, and within 25% four times in five, though small ones can be far off."}, "notes": ["The gradients are for atoms at rest. Vzz is the tensor's principal value of largest size. A coupling is the size of eQVzz/h, for the isotope's tabulated quadrupole moment Q (Stone, IAEA, INDC(NDS)-0833, 2021). A site's number counts its element's sites in the structure's order."], "values": {"sites": {"Y": {"Vzz_1e21_V_per_m2": 7.76, "asymmetry": 0.03}, "Ag": {"Vzz_1e21_V_per_m2": -1.33, "asymmetry": 0.0}, "Zn": {"Vzz_1e21_V_per_m2": -0.37, "asymmetry": 0.0, "isotope": "67Zn", "quadrupole_coupling_size_MHz": 1.08, "highest_NQR_line_MHz": 0.325}, "As": {"Vzz_1e21_V_per_m2": 6.89, "asymmetry": 0.58, "Vzz_axis": "at right angles to c", "isotope": "75As", "quadrupole_coupling_size_MHz": 51.8, "highest_NQR_line_MHz": 27.3}, "O1": {"Vzz_1e21_V_per_m2": 0.53, "asymmetry": 0.0, "isotope": "17O", "quadrupole_coupling_size_MHz": 0.326, "highest_NQR_line_MHz": 0.098}, "O2": {"Vzz_1e21_V_per_m2": 0.58, "asymmetry": 0.0, "isotope": "17O", "quadrupole_coupling_size_MHz": 0.357, "highest_NQR_line_MHz": 0.107}}}, "structure": {"cell": {"a": 3.917, "c": 9.227}, "sites": [["Y", "2g", 0, 0.5, 0.3817], ["Ag", "1a", 0, 0, 0], ["Zn", "1b", 0.5, 0.5, 0], ["As", "2g", 0, 0.5, 0.8115], ["O", "1c", 0.5, 0.5, 0.5], ["O", "1d", 0, 0, 0.5]], "relaxed_in": "r²SCAN", "starting_structure": "a calculated one from the Open Quantum Materials Database"}, "ground_state": {"method": "r²SCAN", "program": "dft", "energy_above_hull_meV_per_atom": 76, "magnetic_order": "none"}, "notes_on_the_results": {"notes": ["By Löwdin's projections, As's p orbital along the axis of Vzz holds 1.33 electrons, and the two across it 1.46 each on average. These counts move charge from anions to cations, so they compare only between sites with like neighbours, and to about 0.03 electron. In our tests an imbalance of under 0.2 electron followed the gradient poorly.", "At Y, Ag, Zn, O1 and O2, a coarser mesh of k-points may change the gradient by up to a quarter, or by 0.04 × 10²¹ V/m² where it is small."]}, "run_times": {"this_property": ["r²SCAN single point with electric field gradients (8 atoms, 2,700 k-points): 23 s on 16 vCPUs (AMD EPYC).", "r²SCAN single point with electric field gradients (8 atoms, 1,280 k-points): 50 s on 4 vCPUs (AMD EPYC).", "r²SCAN single point (8 atoms, 648 k-points): 32 s on 4 vCPUs (AMD EPYC).", "Together these used 12 vCPU-minutes."]}}